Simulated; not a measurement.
{"formula": "Sr2LaTa3O11", "space_group": "Immm", "property": "electronic permittivity and Born charges", "method": {"name": "HSE06 perturbation theory, with the ions held, on the structure from r²SCAN", "program": "dft", "known_error": "In our tests of HSE06 on 19 crystals without moments, the electronic permittivity was typically 2% from the measured one, and at worst 35% too low."}, "notes": ["Those differ slightly, which adds to the error of any difference between the runs, and can by itself fail a check.", "The indices and the reflectance, at normal incidence, hold well below the gap and above the vibrations, and the polarisability is by Clausius and Mossotti's relation. A single permittivity is a mean over directions, and the single index and the reflectance follow from the mean electronic permittivity. The principal indices are listed lowest first, and the birefringence is their spread.", "Tensors have x along a and y in the plane of a and b, and a Born tensor is that of the atom at its site's listed position, with a row for each direction of the field. An element's sites are numbered in the structure's order.", "The values leave out spin–orbit coupling.", "The remaining notes are on the crystal's structure and ground state.", "In a wide-gap oxide of Ti, V, Nb, Ta, Mo or W, the gap in r²SCAN is typically 0 to 15% below the measured edge of absorption, by our tests."], "caution": "Some of these results are doubtful; see the notes after them.", "structure": {"cell": {"a": 3.956, "b": 5.705, "c": 21.598}, "sites": [["Sr", "4i", 0, 0, 0.2962], ["La", "2b", 0, 0.5, 0.5], ["Ta", "2d", 0.5, 0, 0.5], ["Ta", "4i", 0, 0, 0.1356], ["O", "2c", 0.5, 0.5, 0], ["O", "4j", 0.5, 0, 0.1207], ["O", "8l", 0, 0.2366, 0.0596], ["O", "8l", 0, 0.2376, 0.1948]], "relaxed_in": "r²SCAN", "starting_structure": "a calculated one from the Materials Project"}, "values": {"electronic_permittivity": 3.93, "refractive_index": 1.98, "principal_refractive_indices": [1.932, 2.003, 2.011], "birefringence": 0.08, "reflectance_below_the_gap": 0.108, "electronic_polarisability_Å3_per_formula_unit": 28.7, "electronic_permittivity_tensor": [[4.05, 0, 0], [0, 4.01, 0], [0, 0, 3.73]], "born_charges_e": [{"site": "Sr", "mean": 2.67, "tensor": [[2.57, 0, 0], [0, 2.72, 0], [0, 0, 2.72]]}, {"site": "La", "mean": 3.92, "tensor": [[4.39, 0, 0], [0, 4.03, 0], [0, 0, 3.34]]}, {"site": "Ta1", "mean": 7.24, "tensor": [[7.71, 0, 0], [0, 8.98, 0], [0, 0, 5.02]]}, {"site": "Ta2", "mean": 6.42, "tensor": [[6.85, 0, 0], [0, 5.84, 0], [0, 0, 6.57]]}, {"site": "O1", "mean": -3.0, "tensor": [[-5.84, 0, 0], [0, -2.22, 0], [0, 0, -0.95]]}, {"site": "O2", "mean": -2.78, "tensor": [[-5.25, 0, 0], [0, -1.2, 0], [0, 0, -1.88]]}, {"site": "O3", "mean": -2.84, "tensor": [[-1.98, 0, 0], [0, -3.67, 1.59], [0, 1.39, -2.86]]}, {"site": "O4", "mean": -2.36, "tensor": [[-1.67, 0, 0], [0, -2.71, -1.08], [0, -1.05, -2.7]]}]}, "ground_state": {"method": "r²SCAN", "program": "dft", "energy_above_hull_meV_per_atom": 24, "magnetic_order": "none"}, "notes_on_the_results": {"notes": ["The field's k-mesh was a little too coarse. So HSE06's response is corrected by two thirds of the change that r²SCAN shows from that mesh to a converged one, since HSE06's electronic permittivity changed by about that share in our tests. Uncorrected, the mean electronic permittivity is 3.89.", "The structure's stability wasn't tested in HSE06. In r²SCAN a vibration at Γ is imaginary, at 44i cm⁻¹."]}, "run_times": {"this_property": ["HSE06 single point (17 atoms, 15 k-points): 17 s on 16 vCPUs (AMD EPYC).", "HSE06 DFPT permittivity and Born charges with their ground state (17 atoms, 15 k-points): 6.3 min on 16 vCPUs (AMD EPYC).", "r²SCAN DFPT permittivity and Born charges with their ground state (17 atoms, 15 k-points): 2.2 min on 4 vCPUs (AMD EPYC).", "r²SCAN DFPT permittivity and Born charges with their ground state (17 atoms, 40 k-points, further k-points of its own for the field's response): 18 s on 16 vCPUs (AMD EPYC).", "Together these used 2.0 vCPU-hours."]}}